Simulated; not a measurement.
{"formula": "LiCeF5", "space_group": "I4_1/a", "property": "effective masses", "method": {"name": "r²SCAN without spin–orbit coupling or phonons, as the bare bands' conductivity masses, averaged over each edge's carriers at 300 K", "program": "The DFT code and BoltzTraP2 26.3.1"}, "notes": ["A carrier's mass is the harmonic mean over directions.", "The distance to the next band is the least at one k-point, among the states within 0.1 eV of the edge.", "A density-of-states mass gives the effective density of states at 300 K, and can lie under the conductivity mass where a band isn't parabolic.", "Values are capped at 50 mₑ. A heavier mass is only rough, and the interpolation's noise can make it far too light.", "Coordinates of k are in the reciprocal axes of the conventional cell.", "The remaining notes are on the crystal's structure and ground state.", "The gap of a halide in r²SCAN is typically 25 to 35% too narrow, by our tests."], "caution": "Some of these results are doubtful; see the notes after them.", "values": {"electron_mass_mₑ": "over 50", "electron_masses_by_direction_mₑ": {"in the ab plane": "over 50", "along c": "over 50"}, "electron_density_of_states_mass_mₑ": 41, "effective_density_of_conduction_states_at_300_K_per_cm3": 6.5e+21, "conduction_bottom_at": "Γ", "distance_to_the_next_conduction_band_eV": 0.0, "hole_mass_mₑ": 18, "hole_masses_by_direction_mₑ": {"in the ab plane": 19, "along c": 17}, "hole_density_of_states_mass_mₑ": 20, "effective_density_of_valence_states_at_300_K_per_cm3": 2.3e+21, "valence_top_at": "near k = (0.83, 0, 0.39)", "distance_to_the_next_valence_band_eV": 0.0}, "structure": {"origin_choice": 2, "cell": {"a": 14.736, "c": 6.524}, "sites": [["Li", "16f", 0.0719, 0.1662, 0.2683], ["Ce", "16f", 0.0626, 0.0559, 0.7445], ["F", "16f", 0.0357, 0.0516, 0.3685], ["F", "16f", 0.0488, 0.1659, 0.9807], ["F", "16f", 0.0675, 0.3592, 0.6791], ["F", "16f", 0.0764, 0.4596, 0.0037], ["F", "16f", 0.1577, 0.4563, 0.3949]], "relaxed_in": "r²SCAN", "starting_structure": "a calculated one from the Materials Project"}, "ground_state": {"method": "r²SCAN", "program": "dft", "energy_above_hull_meV_per_atom": 0, "magnetic_order": "none"}, "notes_on_the_results": {"notes": ["Electrons, whose edge lies at Γ: 250 mₑ in the ab plane and 210 along c, with a harmonic mean of 240. Their density-of-states mass, with all bands and valleys, is 40.7 mₑ. At the edge's own wavevector, the next band lies 0.04 eV higher. Among the states within 0.1 eV of the edge, that vertical distance falls to zero.", "HSE06 puts the valence top at Γ, so the holes' masses may differ from these.", "With spin–orbit coupling the valence top is at Γ, so the holes' masses may differ from these.", "The conduction band may be cerium's 4f, which r²SCAN misplaces.", "The interpolation failed our checks on a uniform k-mesh of 81 points, so these masses are from one of 192, with any finer points near the band edges."], "on_the_method": {"known_error": "We have no test on bands as narrow as its electrons' and holes', whose masses depend strongly on the functional, and whose real carriers often hop as small polarons."}}, "run_times": {"this_property": ["r²SCAN single point with band energies, 16 runs (56 atoms, 24 k-points): from 11 s (bands at 1 k-point) to 2.0 min (bands at 160 k-points) on 16 vCPUs (AMD EPYC), summing to 21 min.", "BoltzTraP2, band interpolation and Boltzmann transport, 2 runs (56 atoms, 87 bands): 8 s (74 irreducible k-points) and 11 s (481 irreducible k-points) on 4 vCPUs (Intel Xeon).", "Together these used 5.5 vCPU-hours."]}}